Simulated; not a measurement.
{"formula": "PaNbO5", "space_group": "P222_1", "property": "refractive index and optical absorption", "method": {"name": "r²SCAN by independent particles, moved to HSE06's gap, without excitons, local fields, phonons or spin–orbit coupling", "program": "dft", "known_error": "In our tests on 54 crystals with direct gaps over 1.2 eV, it missed the refractive index measured below the gap by 3% on average, while Abbe numbers were about a quarter too high, and absorption near the edge was often only half the measured."}, "notes": ["If p, d or f levels of Pa form a band edge, spin–orbit coupling mixes them, which can brighten a weak or forbidden transition, though not one that parity forbids, and can shrink the spread between polarisations. r²SCAN misplaces the f levels of Pa, so the transitions from or to them are unreliable.", "The onsets share the error of HSE06's gap. In our three tests on gaps that end in an empty f level, HSE06 without spin–orbit coupling lay 0 to 1.1 eV above the measured optical gap.", "Coordinates of k are in the reciprocal axes of the conventional cell.", "The remaining notes are on the crystal's structure and ground state.", "Few compounds of Pa have been made, so a missing competing phase is likelier than usual.", "Where empty 5f levels set the gap, that in r²SCAN can be far narrower than a hybrid functional's, and we haven't tested it against measurement."], "structure": {"cell": {"a": 4.145, "b": 6.474, "c": 7.512}, "sites": [["Pa", "2c", 0, 0.4509, 0.25], ["Nb", "2a", 0.9155, 0, 0], ["O", "2a", 0.4907, 0, 0], ["O", "2c", 0, 0.0848, 0.25], ["O", "2d", 0.5, 0.4471, 0.25], ["O", "4e", 0.0106, 0.3025, 0.542]], "relaxed_in": "r²SCAN", "starting_structure": "a guess, made by putting other elements into another crystal's structure, and relaxing or resizing it with learned potentials"}, "values": {"refractive_index_at_long_wavelengths": 2.13, "electronic_permittivity": 4.54, "refractive_index_at_589_nm": 2.19, "refractive_index_at_589_nm_by_polarisation": {"along a": 2.26, "along b": 2.16, "along c": 2.15}, "birefringence_at_long_wavelengths": 0.106, "birefringence_at_589_nm": 0.105, "abbe_number": 26, "onset_of_direct_absorption_at_1_per_μm_eV": 4.4, "onset_above_band_gap_eV": 0.4, "onset_of_direct_absorption_at_10_per_μm_eV": 4.74, "direct_absorption_at_589_nm_per_μm": 0, "efficiency_of_an_ideal_solar_cell_0.5_μm_thick_by_direct_absorption_percent": 0.0}, "ground_state": {"method": "r²SCAN", "program": "dft", "energy_above_hull_meV_per_atom": 0, "magnetic_order": "none"}, "notes_on_the_results": {"notes": ["Every transition is moved up by 1.16 eV, which makes the least direct gap 4.01 eV, as in HSE06. That is also its band gap, to within 0.02 eV.", "The transition across r²SCAN's least direct gap, at the zone-boundary point k = (0.5, 0, 0), is weak: its Kane energy 2|p|²/m is 0.05 eV, as a mean over polarisations (0.00 along a, 0.16 along b and 0.00 along c). The first transition at that point whose mean Kane energy is 1 eV or more lies 0.76 eV higher.", "Direct absorption that is under 1 per μm, but can still matter in a thick piece, begins at the least direct gap of 4.01 eV.", "Some polarisation reaches 1 per μm at 4.34 eV, and at 4.73 eV all of them do, a spread of 0.38 eV. By axis, it is first reached at 4.73 eV along a, 4.41 eV along b and 4.34 eV along c.", "Up to 11 eV, the mean ε₂, smoothed by 0.1 eV, has peaks of 4.9 at 5.8 eV and 6.6 at 7.2 eV."]}, "run_times": {"this_property": ["HSE06 single point with band energies (14 atoms, 54 k-points, bands at 6 k-points): 1.7 min on 16 vCPUs (Intel Xeon).", "r²SCAN single point with independent-particle optics (14 atoms, 90 k-points, 45-point k-mesh for the optics, 134 bands, k·p interpolation between the k-points): 2.5 min on 4 vCPUs (Intel Xeon).", "r²SCAN single point with independent-particle optics (14 atoms, 90 k-points, 1 k-point for the optics, 57 empty bands): 56 s on 4 vCPUs (Intel Xeon).", "Together these used 42 vCPU-minutes."]}}